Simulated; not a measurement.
{"formula": "YPt6Al", "space_group": "P4/mmm", "property": "relaxed structure and formation energy", "method": {"name": "r²SCAN", "program": "our DFT code", "known_error": "On alloys and other crystals with few anions or none in our tests, it missed measured formation enthalpies by 0.05 eV per atom and volumes by 1.5% on average. Its competing phases and elements may have used any of our builds. Put on one zero, their energies agreed within 0.13 meV per atom in nine of ten, but about one magnetic run in fifty ended in another state."}, "notes": ["A learned potential took the relaxation's first steps, and DFT finished it. No distortion of lower symmetry was looked for, except any that an order of spins or orbitals brings, so the crystal may be unstable against one.", "The values with spin–orbit coupling rest on a further run, with no atom moved. All the others leave it out. In our tests on six compounds, our DFT code and VASP differed by 0.01 eV per atom on average in the coupling's effect on the formation energy.", "The hull is built from a list of measured and predicted phases of these elements, in the same method. Most of those were relaxed by a learned potential and then loosely by DFT, which in a few left the potential's cell as it was.", "In our tests the cohesive energies of 22 transition metals missed by 0.4 eV per atom on average, and a compound carries its elements' errors in proportion.", "The states at the Fermi level are averaged over about 0.1 eV.", "A label such as Pt1 counts that element's sites, in the structure's order.", "The formation energy is relative to hcp Y (ferromagnetic in r²SCAN, unlike the real metal; the moments lower that metal by about 40 meV per Y atom), fcc Pt and fcc Al.", "Our list of phases has no other structure of this formula, so none was compared."], "values": {"formation_energy_eV_per_atom": -0.877, "energy_above_hull_meV_per_atom": 19, "cohesive_energy_eV_per_atom": 6.1, "band_gap_eV": 0.0, "states_at_fermi_level_per_eV_per_atom": 0.68, "unenhanced_sommerfeld_coefficient_mJ_per_K2_per_mol_of_atoms": 1.6, "density_g_per_cm3": 16.71, "volume_Å3_per_atom": 15.98, "magnetic_order": "none", "formation_energy_with_spin_orbit_eV_per_atom": -0.84, "band_gap_with_spin_orbit_eV": 0.0, "states_at_fermi_level_with_spin_orbit_per_eV_per_atom": 0.7, "dimensions_of_bonding": 3, "is_polar": false, "nearest_neighbours_Å": {"Pt–Al": 2.72, "Pt–Pt": 2.72, "Y–Pt": 2.84}, "neighbours": {"Y": "12 Pt (4 at 2.84 and 8 at 2.92 Å) [cuboctahedron]", "Pt1": "4 Y at 2.84 Å and 8 Pt at 2.92 Å [cuboctahedron]", "Pt2": "8 Pt at 2.72 Å and 4 Al at 2.84 Å [cuboctahedron]", "Pt3": "8 Pt (2 at 2.72, 4 at 2.84 and 2 at 2.92 Å), 2 Al at 2.72 Å and 2 Y at 2.92 Å [cuboctahedron]", "Al": "12 Pt (8 at 2.72 and 4 at 2.84 Å) [cuboctahedron]"}, "shortest_distances_of_other_pairs_Å": {"Y–Al": 3.95}, "lowest_mixture_of_other_formulas": [{"formula": "Pt3Al", "space_group": "P4/mbm", "share_of_atoms": 0.5, "formation_energy_eV_per_atom": -0.736, "structure_is_from": "the Materials Project"}, {"formula": "YPt3", "space_group": "Pm-3m", "share_of_atoms": 0.5, "formation_energy_eV_per_atom": -1.057, "structure_is_from": "the Materials Project"}], "energy_above_that_mixture_meV_per_atom": 19}, "structure": {"cell": {"a": 4.02, "c": 7.907}, "sites": [["Y", "1a", 0, 0, 0], ["Pt", "1c", 0.5, 0.5, 0], ["Pt", "1d", 0.5, 0.5, 0.5], ["Pt", "4i", 0, 0.5, 0.2676], ["Al", "1b", 0, 0, 0.5]], "relaxed_in": "r²SCAN", "before_relaxation": {"source": "a calculated one from the Alexandria database", "space_group": "P4/mmm", "cell": {"a": 4.054, "c": 7.961}, "sites": [["Y", "1a", 0, 0, 0], ["Pt", "1c", 0.5, 0.5, 0], ["Pt", "1d", 0.5, 0.5, 0.5], ["Pt", "4i", 0, 0.5, 0.2677], ["Al", "1b", 0, 0, 0.5]]}}, "notes_on_the_results": {"notes": ["The relaxed crystal is itself among the listed phases, one from Alexandria.", "No lower state came from starting with parallel or opposed spins."]}, "run_times": {"relaxation_and_ground_state": ["The learned potential PET-MAD, first guess at the structure, which DFT may not use (8 atoms): 15 s on 4 vCPUs (AMD EPYC).", "Our DFT code, r²SCAN single point, 12 runs: from 8 s (8 atoms, 294 k-points, light settings) to 32 s (16 atoms, 144 k-points, spin-polarised, light settings) on 4 vCPUs (AMD EPYC), summing to 3.0 min.", "Our DFT code, r²SCAN relaxation (8 atoms, 294 k-points, 6 steps): 18 s on 4 vCPUs (AMD EPYC).", "Our DFT code, r²SCAN single point with band energies (8 atoms, 384 k-points, bands at 160 k-points): 17 s on 4 vCPUs (AMD EPYC).", "Our DFT code, r²SCAN single point with density of states (8 atoms, 144 k-points, 1,152-point k-mesh for the density of states): 16 s on 4 vCPUs (AMD EPYC).", "Our DFT code, r²SCAN+SOC single point with density of states (8 atoms, 144 k-points, 1,152-point k-mesh for the density of states): 11 s on 16 vCPUs (AMD EPYC).", "Together these used 19 vCPU-minutes."]}}